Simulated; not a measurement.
{"formula": "BaPd3", "space_group": "R-3m", "property": "magnetic moments under pressure", "method": {"name": "r²SCAN, from cells of slightly less and more volume with the shape and atoms relaxed, at 0 K", "program": "dft", "known_error": "In our tests of r²SCAN on three strongly magnetic metals, the net moment's fall with pressure was within 12% of the measured one in two of them, but three times too small in YFe₂, and in 29 crystals whose d ln m/d ln V was 1 or more, another meta-GGA found no magnetic order in half, and typically differed by a factor of two in the rest."}, "caution": "The crystal's structure or ground state is in some doubt; see the notes after the results.", "values": {"log_moment_slope_with_log_volume": 7.39, "hydrostatic_bulk_modulus_GPa": 92.7}, "structure": {"cell": {"a": 5.586, "c": 27.155}, "sites": [["Ba", "3a", 0, 0, 0], ["Ba", "6c", 0, 0, 0.1393], ["Pd", "3b", 0, 0, 0.5], ["Pd", "6c", 0, 0, 0.3323], ["Pd", "18h", 0.1665, 0.8335, 0.2514]], "relaxed_in": "r²SCAN", "starting_structure": "a calculated one from the Open Quantum Materials Database"}, "ground_state": {"method": "r²SCAN", "program": "dft", "energy_above_hull_meV_per_atom": 0, "magnetic_order": "ferromagnetic", "kind_of_order_is_decided_in_this_method": false}, "notes_on_the_results": {"notes": ["With 2% less and more volume (steps of 0.02 in ln V), and the shape and atoms relaxed, in the same magnetic order, the pressure changes by +1.95 and −1.76 GPa, which is a bulk modulus of 92.7 GPa. Each 1% of volume changes a by 0.34% and c by 0.31%.", "The integral of the spin density's size, which is 0.08 μB per atom, changes by −16.55% when squeezed and by +13.01% when stretched, so d ln m/d ln V is 7.39. The net moment changes by −0.041 and +0.031 μB per formula unit.", "The remaining notes are on the crystal's structure and ground state.", "The magnetic order is undecided, since the lowest states are too close to rank with confidence. DFT often gives a metal weak moments that the real one lacks, so this one's may not be real."]}, "run_times": {"this_property": ["r²SCAN relaxation in a fixed cell, 5 runs (12 atoms, 392 k-points, spin-polarised): from 19 s (1 step) to 33 s (3 steps) on 16 vCPUs (AMD EPYC), summing to 2.2 min."]}}